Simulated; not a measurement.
{"formula": "Sc4CuAuC2", "space_group": "P-6m2", "property": "electric field gradients and quadrupole couplings", "method": {"name": "r²SCAN", "program": "dft", "known_error": "These runs use the DFT code's usual PAW data, as the ground state did."}, "notes": ["The gradients are for atoms at rest. Vzz is the tensor's principal value of largest size. A coupling is the size of eQVzz/h, for the isotope's tabulated quadrupole moment Q (Stone, IAEA, INDC(NDS)-0833, 2021). A site's number counts its element's sites in the structure's order.", "Spin–orbit coupling is left out, which can move the gradients at and beside Au. In our tests it moved some heavy elements' by next to nothing, and Bi's in Bi₂Se₃ by over half.", "The gradients are those of the magnetic state, whose order, uneven filling of the orbitals or slight distortion can give a site a gradient or an asymmetry that the structure's symmetry forbids. Where it makes a site's atoms differ, the largest is given. An NQR line leaves out the hyperfine field of that order, which would split it."], "caution": "Some of these results are doubtful; see the notes after them.", "structure": {"cell": {"a": 3.393, "c": 13.067}, "sites": [["Sc", "2g", 0, 0, 0.3352], ["Sc", "2h", "1/3", "2/3", 0.1511], ["Cu", "1a", 0, 0, 0], ["Au", "1d", "1/3", "2/3", 0.5], ["C", "2i", "2/3", "1/3", 0.2461]], "relaxed_in": "r²SCAN", "starting_structure": "a calculated one from the Open Quantum Materials Database"}, "values": {"sites": {"Sc1": {"Vzz_1e21_V_per_m2": 2.17, "asymmetry": 0.0, "isotope": "45Sc", "quadrupole_coupling_size_MHz": 11.6, "highest_NQR_line_MHz": 2.48}, "Sc2": {"Vzz_1e21_V_per_m2": 1.4, "asymmetry": 0.0, "isotope": "45Sc", "quadrupole_coupling_size_MHz": 7.44, "highest_NQR_line_MHz": 1.59}, "Cu": {"Vzz_1e21_V_per_m2": 2.9, "asymmetry": 0.0, "isotope": "63Cu", "quadrupole_coupling_size_MHz": 15.4, "highest_NQR_line_MHz": 7.71}, "Au": {"Vzz_1e21_V_per_m2": 13.7, "asymmetry": 0.0, "Vzz_axis": "along c", "isotope": "197Au", "quadrupole_coupling_size_MHz": 181, "highest_NQR_line_MHz": 90.6}, "C": {"Vzz_1e21_V_per_m2": 0.66, "asymmetry": 0.0}}}, "ground_state": {"method": "r²SCAN", "program": "dft", "energy_above_hull_meV_per_atom": 112, "magnetic_order": "ferromagnetic", "kind_of_order_is_decided_in_this_method": false}, "notes_on_the_results": {"notes": ["By Löwdin's projections in the DFT code, Au's d orbitals hold 9.70 electrons, and dxy + dx²−y² − (dxz + dyz)/2 − dz² is +0.04, with z along the axis of Vzz. These counts move charge from anions to cations, so they compare only between sites with like neighbours, and to about 0.03 electron. A positive imbalance makes Vzz more positive, but uneven p orbitals, which aren't counted, often outweigh it.", "The gradient at Au is less sure than the known error says. Those of linear gold(I) were 11 to 38% too small, and those of square-planar gold(III) up to 1.9 mm/s off, most of all where the measured one is near zero.", "At Sc1, Sc2, Cu and C, a coarser mesh of k-points may change the gradient by up to a quarter, or by 0.04 × 10²¹ V/m² where it is small.", "The remaining notes are on the crystal's structure and ground state.", "The magnetic order is undecided, since the lowest states are too close to rank with confidence. DFT often gives a metal weak moments that the real one lacks, so this one's may not be real."]}, "run_times": {"this_property": ["r²SCAN single point with electric field gradients (8 atoms, 4,032 k-points, spin-polarised): 5.0 min on 4 vCPUs (Intel Xeon).", "r²SCAN single point with electric field gradients on a coarser k-mesh as a check (8 atoms, 1,805 k-points, spin-polarised): 5.2 min on 4 vCPUs (Intel Xeon).", "r²SCAN single point (8 atoms, 900 k-points, spin-polarised): 3.2 min on 4 vCPUs (Intel Xeon).", "Together these used 54 vCPU-minutes."]}}